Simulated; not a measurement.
{"material": "amorphous SiO₂/largely crystalline HfO₂ with an oxide layer of 50% Mg and 50% Rb", "family": "dipole layers between amorphous silica and largely crystalline hafnia", "design": {"dopant": "Rb", "codopant": "Mg", "share": 50}, "added_cations_1e14_per_cm2": {"Mg": 3.63, "Rb": 3.63}, "method": "Learned potentials made this structure. NEP89 quenched the two films, and PET-MAD relaxed them, and then, with every mass set to 25 u, melted the middle of the stack at 5000 K, held it at 3200 K for 4.5 ps, cooled it to 1400 K in 9 ps and then to 100 K, and relaxed it. r²SCAN at 500 eV (PAW, Γ point, dipole correction) then relaxed it for up to 12 steps, towards 0.12 eV/Å. Atoms tagged 0 stayed where the potentials put them, and those tagged 2 moved as one body. The undoped stacks' and crystalline oxides' values were calculated beforehand in the DFT code, with the same PAW files. A threshold shift is the vacuum step of a blank, which is the same stack with a layer of HfO₂, less this stack's.", "check_against_measurements": "This method missed its check: for six elements, differences between mean shifts were 0.32 V off, where 0.25 was allowed and predicting no change gives 0.44. That supports a large change's direction, and not its size. The other quantities are unchecked. No measured shift was compared for Rb.", "limits": "There is no silicon channel, gate metal or fixed charge, and the layer was put at the interface by hand. The potentials have no explicit long-range electrostatics. PET-MAD's energies favour large dipoles more than r²SCAN's do, so it probably exaggerates differences between layers. The slab's free faces can set its gap. The melt's height is fixed by an assumed volume for each oxide, which the added thickness mostly repeats.", "note": "This is one small glass. Its step scatters from glass to glass by 0.6 to 1.2 V, depending on the layer, so only the mean of many is a prediction. A state's shares are as the DFT code divides it among the atoms, and another division would give other shares.", "zero_of_the_shifts": "The blank only adds HfO₂ to HfO₂, which should shift nothing, yet its vacuum step lies 0.26 ± 0.05 V from that of the stack with no layer, for an unknown cause. So the zero of these shifts is unsure by about that much, and those from the blank were mostly more negative than the measured ones.", "threshold_shift_of_all_cells_V": {"mean": -1.329, "standard_error": 0.092, "cells": 126, "mean_from_the_stack_with_no_layer": -1.071}, "r2SCAN": {"vacuum_step_hafnia_less_silica_eV": 0.099, "slab_gap_eV": 3.775, "highest_filled_state_shares": {"Si": 0.0, "O": 0.95, "Hf": 0.05, "Rb": 0.0, "Mg": 0.0}, "lowest_empty_state_shares": {"Si": 0.27, "O": 0.66, "Hf": 0.02, "Rb": 0.04, "Mg": 0.01}, "threshold_shift_V": -2.12, "largest_force_left_eV_per_angstrom": 0.1, "dopants": {"Mg": {"effective_coordination_number": 4.18, "oxygen_bond_angstrom": 1.993, "share_of_its_oxygens_on_Si": 0.5, "share_of_its_oxygens_on_Hf": 0.79}, "Rb": {"effective_coordination_number": 5.73, "oxygen_bond_angstrom": 2.925, "share_of_its_oxygens_on_Si": 0.65, "share_of_its_oxygens_on_Hf": 0.65}}, "Si_O_Si_bridges": 42, "oxygens_on_one_Si": 11, "O_O_bonds": 0}, "structure_from_the_learned_potentials": {"cell_angstrom": [10.5, 10.5, 29.0], "elements": "Si O O Si O O Si O O O O O O O O O O O Si Si O Si O O O O Si Si O O Si O O Si Si O Si O Si Si O O O O Si Si O O O O O O O Si Si O O O Si Si Si O O Si O O O Si O O O Si O Hf Hf O Hf O O O Hf O O Hf O O O O O O Hf Hf Hf O O O O Hf O Hf Hf O O Hf Hf O O Hf O Hf Hf O Hf O Hf O Hf O O O O O Hf O O Hf O O O Hf O O O O O O O O O O O Hf O Hf Rb O Mg Mg Rb O Mg Mg O Rb O O O Rb", "tags": "11011001011100100110111101100100010001010000011110010010001101101000101011122212211221222112121122221112122112222112111122112212112121122122111211111111111111", "positions_angstrom": [[3.889, 10.045, 12.89], [3.142, 6.805, 10.084], [6.627, 9.704, 5.625], [7.648, 9.752, 14.61], [7.146, 6.214, 12.609], [6.718, 4.893, 7.819], [4.509, 2.993, 8.532], [5.884, 2.894, 9.38], [7.6, 8.615, 7.917], [9.232, 10.035, 14.697], [5.508, 7.054, 10.712], [6.849, 9.742, 10.447], [5.556, 5.339, 5.482], [1.045, 4.351, 6.143], [1.35, 10.187, 10.192], [8.348, 3.036, 8.482], [1.243, 9.675, 5.756], [7.167, 4.856, 10.378], [1.532, 6.39, 11.048], [0.204, 8.68, 6.532], [3.819, 8.483, 12.246], [6.818, 10.412, 11.964], [2.827, 0.511, 12.18], [0.666, 7.61, 10.429], [4.457, 6.346, 7.601], [7.516, 1.335, 12.198], [4.221, 8.019, 10.749], [7.862, 9.688, 6.702], [9.864, 2.401, 6.445], [1.298, 4.943, 10.376], [4.021, 10.445, 8.642], [7.293, 3.114, 6.034], [2.915, 6.08, 5.509], [0.74, 3.406, 10.099], [3.371, 5.82, 8.664], [4.822, 3.277, 6.953], [7.117, 3.914, 9.063], [9.29, 9.494, 10.007], [1.555, 5.878, 6.398], [6.969, 6.346, 11.016], [3.652, 4.265, 9.082], [3.831, 10.454, 5.521], [1.917, 5.953, 7.979], [3.85, 1.557, 8.731], [6.113, 4.17, 6.48], [1.455, 0.802, 11.389], [4.118, 9.388, 9.889], [1.406, 0.861, 15.661], [5.254, 0.189, 12.297], [1.891, 1.73, 6.374], [5.171, 9.845, 7.66], [1.787, 2.324, 10.797], [8.015, 0.734, 7.19], [0.844, 2.901, 6.879], [7.001, 5.347, 14.01], [9.223, 9.119, 6.024], [2.683, 10.059, 7.806], [0.941, 3.118, 8.492], [0.317, 9.044, 9.732], [7.885, 8.811, 9.575], [2.395, 0.167, 6.319], [1.779, 6.34, 12.581], [7.288, 9.301, 13.072], [8.362, 2.306, 7.011], [0.218, 0.723, 12.325], [4.749, 7.971, 5.602], [0.517, 7.113, 6.141], [4.431, 6.442, 5.987], [7.968, 7.318, 10.214], [0.293, 8.938, 8.14], [9.85, 3.254, 10.821], [5.069, 9.499, 6.061], [5.792, 5.836, 15.027], [6.073, 2.514, 19.204], [6.74, 0.177, 17.178], [3.67, 9.08, 21.699], [4.787, 7.332, 21.988], [6.152, 0.329, 23.46], [4.616, 10.128, 17.04], [3.668, 5.585, 21.699], [4.785, 0.33, 21.985], [9.384, 2.393, 14.127], [7.709, 3.528, 18.656], [7.451, 9.074, 23.088], [3.67, 2.083, 21.697], [10.102, 7.289, 19.845], [8.92, 5.578, 21.699], [6.196, 2.075, 21.501], [8.595, 0.324, 23.51], [7.138, 8.76, 15.787], [9.976, 1.213, 15.598], [2.202, 9.079, 23.092], [0.382, 5.454, 19.254], [3.346, 3.832, 23.511], [2.41, 9.637, 18.982], [4.716, 3.889, 19.861], [8.595, 3.823, 23.509], [4.784, 3.833, 21.985], [8.6, 7.326, 23.516], [7.447, 2.074, 23.086], [5.379, 3.682, 15.817], [10.205, 3.653, 19.802], [4.493, 0.523, 19.81], [2.199, 2.081, 23.087], [2.552, 1.078, 19.653], [0.903, 3.831, 23.461], [8.921, 9.074, 21.699], [0.488, 9.092, 19.253], [9.994, 8.752, 17.69], [10.039, 7.326, 21.991], [10.035, 3.826, 21.986], [0.95, 9.069, 21.508], [7.45, 5.575, 23.088], [10.454, 0.485, 19.7], [4.624, 8.954, 18.73], [3.351, 7.333, 23.518], [9.159, 2.025, 18.72], [6.615, 8.976, 18.355], [3.713, 10.038, 14.464], [5.539, 1.99, 17.347], [6.198, 9.072, 21.504], [6.158, 7.326, 23.462], [3.335, 0.933, 16.079], [7.362, 0.989, 19.107], [6.153, 3.829, 23.46], [2.199, 5.581, 23.091], [2.249, 5.682, 18.848], [0.946, 2.074, 21.503], [7.518, 6.238, 17.527], [8.502, 4.651, 16.831], [6.197, 5.576, 21.503], [7.282, 3.272, 15.955], [0.948, 5.575, 21.506], [9.857, 2.865, 17.032], [8.748, 0.65, 17.142], [3.345, 0.332, 23.51], [8.919, 2.074, 21.696], [3.934, 2.526, 15.056], [0.908, 7.326, 23.466], [0.904, 0.331, 23.461], [10.194, 5.584, 17.441], [4.164, 5.684, 18.892], [4.679, 7.33, 19.94], [10.035, 0.325, 21.986], [4.498, 2.896, 11.95], [6.373, 3.87, 13.65], [8.352, 7.834, 18.244], [6.137, 7.161, 16.514], [3.29, 7.238, 14.828], [6.863, 0.636, 15.06], [9.337, 1.968, 12.146], [7.443, 2.299, 14.13], [8.398, 5.423, 14.846], [10.215, 7.563, 15.085], [4.7, 4.708, 17.27], [2.674, 1.778, 17.95], [4.401, 7.36, 17.489], [1.263, 3.766, 13.774]]}, "structure_after_r2SCAN": {"cell_angstrom": [10.5, 10.5, 29.0], "elements": "Si O O Si O O Si O O O O O O O O O O O Si Si O Si O O O O Si Si O O Si O O Si Si O Si O Si Si O O O O Si Si O O O O O O O Si Si O O O Si Si Si O O Si O O O Si O O O Si O Hf Hf O Hf O O O Hf O O Hf O O O O O O Hf Hf Hf O O O O Hf O Hf Hf O O Hf Hf O O Hf O Hf Hf O Hf O Hf O Hf O O O O O Hf O O Hf O O O Hf O O O O O O O O O O O Hf O Hf Rb O Mg Mg Rb O Mg Mg O Rb O O O Rb", "tags": "11011001011100100110111101100100010001010000011110010010001101101000101011122212211221222112121122221112122112222112111122112212112121122122111211111111111111", "positions_angstrom": [[3.952, 10.074, 12.765], [3.151, 6.791, 10.079], [6.627, 9.704, 5.625], [7.679, 9.64, 14.357], [7.165, 6.246, 12.544], [6.718, 4.893, 7.819], [4.509, 2.993, 8.532], [5.881, 2.902, 9.378], [7.6, 8.615, 7.917], [9.262, 9.899, 14.464], [5.53, 7.03, 10.61], [6.814, 9.795, 10.289], [5.556, 5.339, 5.482], [1.045, 4.351, 6.143], [1.313, 10.289, 10.101], [8.348, 3.036, 8.482], [1.243, 9.675, 5.756], [7.204, 4.871, 10.349], [1.52, 6.409, 11.046], [0.204, 8.68, 6.532], [3.907, 8.483, 12.198], [6.849, 10.447, 11.809], [2.907, 0.494, 11.986], [0.708, 7.682, 10.454], [4.457, 6.346, 7.601], [7.609, 1.324, 12.042], [4.252, 7.999, 10.702], [7.862, 9.688, 6.702], [9.864, 2.401, 6.445], [1.268, 4.998, 10.32], [4.021, 10.445, 8.642], [7.293, 3.114, 6.034], [2.915, 6.08, 5.509], [0.732, 3.449, 10.091], [3.371, 5.82, 8.664], [4.822, 3.277, 6.953], [7.117, 3.914, 9.063], [9.286, 9.524, 9.997], [1.555, 5.878, 6.398], [6.997, 6.361, 10.961], [3.652, 4.265, 9.082], [3.831, 10.454, 5.521], [1.917, 5.953, 7.979], [3.85, 1.557, 8.731], [6.113, 4.17, 6.48], [1.485, 0.849, 11.342], [4.097, 9.359, 9.85], [1.423, 0.81, 15.563], [5.308, 0.251, 12.201], [1.891, 1.73, 6.374], [5.171, 9.845, 7.66], [1.784, 2.382, 10.783], [8.015, 0.734, 7.19], [0.844, 2.901, 6.879], [6.994, 5.279, 13.867], [9.223, 9.119, 6.024], [2.683, 10.059, 7.806], [0.941, 3.118, 8.492], [0.319, 9.093, 9.73], [7.895, 8.83, 9.546], [2.395, 0.167, 6.319], [1.776, 6.332, 12.576], [7.324, 9.243, 12.809], [8.362, 2.306, 7.011], [0.291, 0.722, 12.325], [4.749, 7.971, 5.602], [0.517, 7.113, 6.141], [4.431, 6.442, 5.987], [8.001, 7.343, 10.185], [0.293, 8.938, 8.14], [9.821, 3.278, 10.749], [5.069, 9.499, 6.061], [5.78, 5.756, 14.867], [5.876, 2.292, 18.904], [6.688, -0.012, 16.883], [3.555, 8.935, 21.384], [4.672, 7.186, 21.673], [6.037, 0.184, 23.145], [4.585, 9.988, 16.814], [3.553, 5.44, 21.384], [4.67, 0.185, 21.67], [9.389, 2.35, 14.043], [7.543, 3.326, 18.412], [7.336, 8.929, 22.773], [3.555, 1.937, 21.382], [9.972, 7.149, 19.524], [8.805, 5.432, 21.384], [6.081, 1.929, 21.186], [8.48, 0.179, 23.195], [7.119, 8.638, 15.498], [9.98, 1.062, 15.407], [2.087, 8.934, 22.777], [0.29, 5.317, 18.969], [3.231, 3.687, 23.196], [2.345, 9.537, 18.692], [4.601, 3.735, 19.549], [8.48, 3.678, 23.194], [4.67, 3.688, 21.67], [8.485, 7.181, 23.201], [7.332, 1.929, 22.771], [5.29, 3.618, 15.548], [10.071, 3.532, 19.504], [4.409, 0.421, 19.514], [2.084, 1.936, 22.772], [2.424, 0.975, 19.428], [0.788, 3.686, 23.146], [8.807, 8.929, 21.384], [0.44, 8.957, 18.952], [9.956, 8.599, 17.395], [9.924, 7.181, 21.676], [9.92, 3.681, 21.671], [0.836, 8.924, 21.193], [7.335, 5.43, 22.773], [10.369, 0.338, 19.404], [4.565, 8.825, 18.491], [3.236, 7.188, 23.203], [9.018, 1.859, 18.486], [6.568, 8.775, 18.043], [3.728, 10.07, 14.325], [5.35, 1.858, 16.991], [6.083, 8.927, 21.189], [6.043, 7.181, 23.147], [3.37, 0.928, 15.93], [7.206, 0.796, 18.799], [6.038, 3.684, 23.145], [2.084, 5.436, 22.776], [2.149, 5.593, 18.576], [0.831, 1.929, 21.188], [7.467, 6.086, 17.367], [8.408, 4.483, 16.665], [6.082, 5.431, 21.188], [7.183, 3.164, 15.753], [0.833, 5.43, 21.191], [9.78, 2.712, 16.839], [8.691, 0.499, 16.905], [3.231, 0.187, 23.195], [8.804, 1.928, 21.381], [3.82, 2.514, 14.786], [0.793, 7.18, 23.152], [0.789, 0.186, 23.146], [10.175, 5.396, 17.121], [4.062, 5.544, 18.613], [4.583, 7.187, 19.654], [9.921, 0.18, 21.671], [4.298, 3.014, 11.928], [6.373, 3.827, 13.427], [8.33, 7.666, 18.096], [6.132, 7.094, 16.352], [3.279, 7.325, 14.728], [6.889, 0.518, 14.803], [9.422, 1.987, 12.1], [7.442, 2.245, 13.956], [8.392, 5.289, 14.693], [10.19, 7.421, 14.85], [4.469, 4.592, 16.951], [2.617, 1.777, 17.793], [4.339, 7.245, 17.242], [1.104, 4.033, 14.633]]}, "run_times": ["melt and quench of 2 cells with the learned potential PET-MAD, 64 runs (158 atoms): 4,064 to 5,571 s each on 4 vCPUs (AMD EPYC).", "r²SCAN relaxation, 126 runs (158 atoms): 115 to 1,168 s each on 16 vCPUs (AMD EPYC, Intel Xeon).", "HSE06 single point, 4 runs (158 atoms): 514 to 966 s each on 16 vCPUs (AMD EPYC, Intel Xeon)."]}